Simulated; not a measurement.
{"formula": "La2Rh3In5", "space_group": "Cmc2_1", "property": "relaxed structure and formation energy", "method": {"name": "r²SCAN", "program": "dft", "known_error": "On alloys and other crystals with few anions or none in our tests, it missed measured formation enthalpies by 0.05 eV per atom and volumes by 1.5% on average. Its competing phases and elements may have used any of our builds. Put on one zero, their energies agreed within 0.13 meV per atom in nine of ten, but about one magnetic run in fifty ended in another state."}, "notes": ["A learned potential took the relaxation's first steps, and DFT finished it. No distortion of lower symmetry was looked for, except any that an order of spins or orbitals brings, so the crystal may be unstable against one.", "The hull is built from a list of measured and predicted phases of these elements, in the same method. Most of those were relaxed by a learned potential and then loosely by DFT, which in a few left the potential's cell as it was.", "In our tests the cohesive energies of 22 transition metals missed by 0.4 eV per atom on average, and a compound carries its elements' errors in proportion.", "The states at the Fermi level are averaged over about 0.1 eV.", "A label such as La1 counts that element's sites, in the structure's order.", "The formation energy is relative to double hcp La, fcc Rh and tetragonal In.", "Our list of phases has no other structure of this formula, so none was compared."], "values": {"formation_energy_eV_per_atom": -0.68, "energy_above_hull_meV_per_atom": 40, "cohesive_energy_eV_per_atom": 4.3, "band_gap_eV": 0.0, "states_at_fermi_level_per_eV_per_atom": 0.56, "unenhanced_sommerfeld_coefficient_mJ_per_K2_per_mol_of_atoms": 1.33, "density_g_per_cm3": 8.65, "volume_Å3_per_atom": 22.27, "magnetic_order": "none", "dimensions_of_bonding": 3, "is_polar": true, "nearest_neighbours_Å": {"La–Rh": 2.67, "Rh–In": 2.74}, "neighbours": {"La1": "5 Rh (1 at 2.67, 2 at 3.15 and 2 at 3.42 Å), 8 In at 3.37 to 3.52 Å and 2 La at 4.02 Å", "La2": "4 Rh (2 at 3.16 and 2 at 3.36 Å) and 10 In at 3.28 to 3.56 Å", "Rh1": "3 La (1 at 2.67 and 2 at 3.16 Å) and 6 In at 2.80 to 3.12 Å", "Rh2": "7 In at 2.74 to 2.80 Å and 2 La at 3.36 Å", "Rh3": "5 In at 2.74 to 2.82 Å and 4 La (2 at 3.15 and 2 at 3.42 Å)", "In1": "3 Rh (2 at 2.74 and 1 at 2.83 Å), 5 In (1 at 3.07, 2 at 3.28 and 2 at 3.49 Å) and 4 La (2 at 3.42, 1 at 3.43 and 1 at 3.46 Å)", "In2": "4 Rh (1 at 2.76 and 3 at 2.80 Å), 5 In (1 at 2.93, 2 at 3.22 and 2 at 3.27 Å) and 3 La (2 at 3.33 and 1 at 3.47 Å)", "In3": "3 Rh at 2.74 Å, 4 In (1 at 2.93, 1 at 3.07 and 2 at 3.27 Å) and 3 La (2 at 3.28 and 1 at 3.41 Å)", "In4": "4 Rh (1 at 2.75, 1 at 2.81 and 2 at 3.12 Å), 5 In (2 at 3.22, 2 at 3.49 and 1 at 3.52 Å) and 3 La (2 at 3.52 and 1 at 3.56 Å)", "In5": "4 Rh (1 at 2.77 and 3 at 2.82 Å), 3 In (2 at 3.28 and 1 at 3.52 Å) and 5 La (1 at 3.31, 2 at 3.37 and 2 at 3.39 Å)"}, "lowest_mixture_of_other_formulas": [{"formula": "LaRhIn2", "space_group": "Cmcm", "share_of_atoms": 0.8, "formation_energy_eV_per_atom": -0.772, "structure_is_from": "the Materials Project"}, {"formula": "RhIn", "space_group": "Pm-3m", "share_of_atoms": 0.2, "formation_energy_eV_per_atom": -0.515, "structure_is_from": "the Materials Project"}], "energy_above_that_mixture_meV_per_atom": 40}, "structure": {"cell": {"a": 4.527, "b": 26.593, "c": 7.4}, "sites": [["La", "4a", 0, 0.0294, 0], ["La", "4a", 0, 0.3251, 0.1011], ["Rh", "4a", 0, 0.1077, 0.7742], ["Rh", "4a", 0, 0.2683, 0.6127], ["Rh", "4a", 0, 0.4531, 0.7884], ["In", "4a", 0, 0.0974, 0.3939], ["In", "4a", 0, 0.2059, 0.9109], ["In", "4a", 0, 0.2105, 0.3068], ["In", "4a", 0, 0.3703, 0.5534], ["In", "4a", 0, 0.4482, 0.1687]], "relaxed_in": "r²SCAN", "before_relaxation": {"source": "a calculated one from the Alexandria database", "space_group": "Cmc2_1", "cell": {"a": 4.551, "b": 26.796, "c": 7.417}, "sites": [["La", "4a", 0, 0.0281, 0], ["La", "4a", 0, 0.3248, 0.101], ["Rh", "4a", 0, 0.1085, 0.7732], ["Rh", "4a", 0, 0.2687, 0.6117], ["Rh", "4a", 0, 0.4543, 0.7869], ["In", "4a", 0, 0.098, 0.3904], ["In", "4a", 0, 0.2062, 0.9094], ["In", "4a", 0, 0.2099, 0.3067], ["In", "4a", 0, 0.371, 0.552], ["In", "4a", 0, 0.4473, 0.1702]]}}, "notes_on_the_results": {"notes": ["The relaxed crystal is itself among the listed phases, one from Alexandria.", "No lower state came from starting with parallel or opposed spins."]}, "run_times": {"relaxation_and_ground_state": ["The learned potential PET-MAD, first guess at the structure, which DFT may not use (20 atoms): 17 s on 4 vCPUs (Intel Xeon).", "r²SCAN single point, 3 runs (20 atoms): from 49 s (20 k-points, spin-polarised) to 69 s (100 k-points, light settings) on 4 vCPUs (Intel Xeon), summing to 2.9 min.", "r²SCAN single point, 11 runs: from 12 s (20 atoms, 80 k-points, spin-polarised, light settings) to 1.7 min (40 atoms, 50 k-points, spin-polarised, light settings) on 16 vCPUs, summing to 6.8 min.", "r²SCAN relaxation (20 atoms, 135 k-points, 5 steps): 34 s on 16 vCPUs (Intel Xeon).", "r²SCAN single point with band energies (20 atoms, 120 k-points, bands at 118 k-points): 34 s on 16 vCPUs (AMD EPYC).", "Together these used 2.3 vCPU-hours."]}}